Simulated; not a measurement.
{"formula": "NbPt3Al2", "space_group": "P4/mmm", "property": "optical response and colour of a metal", "method": {"name": "r²SCAN", "program": "dft", "known_error": "In our tests on 21 metals, its reflectance near 633 nm missed the measured one by 4 percentage points in the median, but by 19 to 28 in copper, TiN and AuAl₂, and in an earlier test by 38 in VN."}, "notes": ["The spectrum is that of independent particles, without local fields or spin–orbit coupling. The free electrons' damping isn't calculated, but taken as 0.1 eV. The transitions between bands are smeared by 0.1 eV, and their lifetimes, which would smooth peaks and dips, are left out.", "A reflectance is a flat surface's at normal incidence, and the colour is that of its mirror reflection in daylight. They and ε are means over polarisations. The film is free-standing and has that mean ε, and the sunlight is AM1.5G. The sphere is far smaller than the wavelength, and a value for a range is a mean over photon energy.", "The lowest plasmon is taken as the first energy at which ε₁ rises through zero with an ε₂ under 2, or under 5 if that zero is sharp. The strongest peak of energy loss can lie far higher. Over 8 eV ε₁ often grazes zero, so the plasmon can be many eV wide, and another zero could have counted. Its energy hasn't been tested against measurement."], "caution": "The crystal's structure or ground state is in some doubt; see the notes after the results.", "structure": {"cell": {"a": 2.828, "c": 11.197}, "sites": [["Nb", "1a", 0, 0, 0], ["Pt", "1d", 0.5, 0.5, 0.5], ["Pt", "2h", 0.5, 0.5, 0.1861], ["Al", "2g", 0, 0, 0.3393]], "relaxed_in": "r²SCAN", "starting_structure": "a calculated one from the Alexandria database"}, "values": {"unscreened_plasma_energy_of_free_electrons_eV": 5.51, "least_unscreened_plasma_energy_over_polarisations_eV": 5.32, "polarisation_of_plasmon_and_onset": "none, as they are those of the mean ε", "lowest_plasmon_eV": 16.91, "interband_onset_eV": null, "reflectance_percent": {"450 nm": 48, "550 nm": 51, "633 nm": 52, "650 nm": 53}, "permittivity_at_633_nm": {"ε1": -0.87, "ε2": 16}, "interband_ε2": {"0.5 eV": 43, "0.75 eV": 45, "1 eV": 37, "1.25 eV": 30, "1.5 eV": 24, "2 eV": 16, "3 eV": 15, "5 eV": 8.1}, "plasmonic_quality_−ε1/ε2_at_633_nm": 0.05, "colour_CIELAB": {"L*": 77, "a*": -1, "b*": 2, "C*": 3}, "sunlight_absorbed_by_an_opaque_piece_percent": 39, "daylight_through_a_10_nm_film_percent": 26, "width_of_hyperbolic_range_eV": 0.0, "absorption_of_a_small_sphere_in_water_um2_per_um3": {"400 to 700 nm": 15, "700 to 1350 nm": 5.4}, "mean_interband_ε2_from_800_to_2500_nm": 36}, "ground_state": {"method": "r²SCAN", "program": "dft", "energy_above_hull_meV_per_atom": 70, "magnetic_order": "none"}, "notes_on_the_results": {"notes": ["The free electrons' plasma energy is 5.51 eV (5.6 across c and 5.3 along c). The mean ε₁ first rises through zero at 2.05 eV, but with an ε₂ of 16 that is too damped to count as a plasmon. The lowest zero that is sharp, or has little loss, is the plasmon at 16.91 eV.", "The mean ε₂ of the transitions between bands is already over 1 at 0.3 eV, the lowest energy that is looked at, so no onset is given. A clear window, in which it stays under 1 just above the plasmon, is looked for only where the plasmon lies under 5 eV.", "At 633 nm, by axis, ε is 2.2 + 16i across c and −7.1 + 16i along c. Depending on the polarisation, it reflects 48% across c and 60% along c, a contrast of 12 points.", "The absorption of a small sphere of it in water has no strong, clear peak between 0.5 and 5 eV, but rises to 54 μm² per μm³ by 5 eV. The sphere's plasmon needs ε₁ near −3.5 and a small ε₂.", "From 1.78 eV to 3.83 eV, ε₁ is negative for one polarisation and positive for another, and that is the widest of several such stretches. But to count as hyperbolic it has to be larger in size than ε₂ in both, and no such range is 0.05 eV wide. Within that stretch it comes nearest at 3.04 eV, where ε is 3.6 + 15i across c and −3.8 + 14i along c.", "The remaining notes are on the crystal's structure and ground state.", "The crystal's relaxation moved far from the starting structure."]}, "run_times": {"this_property": ["r²SCAN single point with independent-particle optics (6 atoms, 676 k-points, 338-point k-mesh for the optics, 86 bands, k·p interpolation between the k-points): 50 s on 4 vCPUs (AMD EPYC)."]}}